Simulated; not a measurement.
{"formula": "Fe7B3", "space_group": "P6_3mc", "property": "electric field gradients and quadrupole couplings", "method": {"name": "r²SCAN", "program": "dft", "known_error": "In our tests on 74 crystals, none a known magnet or with a U, 83 quadrupole couplings lay typically 10% from the measured ones, but small ones can be far off, and in four salts with nearly degenerate d orbitals Fe's Mössbauer splittings were mostly 1.6 to 3 times too large."}, "notes": ["The gradients are for atoms at rest. Vzz is the tensor's principal value of largest size. A coupling is the size of eQVzz/h, for the isotope's tabulated quadrupole moment Q (Stone, IAEA, INDC(NDS)-0833, 2021). A site's number counts its element's sites in the structure's order.", "The gradients are those of the magnetic state, whose order, uneven filling of the orbitals or slight distortion can give a site a gradient or an asymmetry that the structure's symmetry forbids. Where it makes a site's atoms differ, the largest is given. An NQR line leaves out the hyperfine field of that order, which would split it.", "The remaining notes are on the crystal's structure and ground state.", "r²SCAN puts the magnetic metals Cr, Fe and Co too low in energy beside many of their compounds, so one that has been made can seem unstable, most of all where that element is among its competing phases.", "r²SCAN can give a metal moments that are too large, or that the real one lacks, and can choose the wrong order."], "caution": "Some of these results are doubtful; see the notes after them.", "values": {"sites": {"Fe1": {"Vzz_1e21_V_per_m2": 0.53, "asymmetry": 0.0}, "Fe2": {"Vzz_1e21_V_per_m2": -2.0, "asymmetry": 0.92}, "Fe3": {"Vzz_1e21_V_per_m2": -3.66, "asymmetry": 0.34}, "B": {"Vzz_1e21_V_per_m2": -0.58, "asymmetry": 0.22, "Vzz_axis": "at 39° to its shortest bond (to Fe)", "isotope": "11B", "quadrupole_coupling_size_MHz": 0.566, "highest_NQR_line_MHz": 0.285}}}, "structure": {"cell": {"a": 7.194, "c": 4.269}, "sites": [["Fe", "2b", "1/3", "2/3", 0], ["Fe", "6c", 0.1269, 0.8731, 0.232], ["Fe", "6c", 0.4574, 0.5426, 0.4878], ["B", "6c", 0.1873, 0.8127, 0.7801]], "relaxed_in": "r²SCAN", "starting_structure": "a guess, made by putting other elements into another crystal's structure, and relaxing or resizing it with learned potentials"}, "ground_state": {"method": "r²SCAN", "program": "dft", "energy_above_hull_meV_per_atom": 67, "magnetic_order": "ferromagnetic"}, "notes_on_the_results": {"notes": ["By Löwdin's projections, B's p orbital along the axis of Vzz holds 1.01 electrons, and the two across it 0.97 each on average. These counts move charge from anions to cations, so they compare only between sites with like neighbours, and to about 0.03 electron. In our tests an imbalance of under 0.2 electron followed the gradient poorly.", "At Fe1, Fe2 and Fe3, a coarser mesh of k-points may change the gradient by up to a quarter, or by 0.04 × 10²¹ V/m² where it is small.", "Where the asymmetry is near 1, Vzz's sign and axis say little."]}, "run_times": {"this_property": ["r²SCAN single point with electric field gradients, 2 runs (20 atoms, spin-polarised): 72 s (588 k-points) and 2.3 min (1,215 k-points) on 16 vCPUs (AMD EPYC).", "r²SCAN single point (20 atoms, 588 k-points, spin-polarised): 88 s on 16 vCPUs (AMD EPYC).", "Together these used 79 vCPU-minutes."]}}